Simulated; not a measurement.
{"formula": "C15H13IN2OS", "space_group": "P-1", "property": "refractive index and optical absorption", "method": {"name": "r²SCAN+rVV10 by independent particles, moved to HSE06's gap, without excitons, local fields, phonons or spin–orbit coupling", "program": "dft", "known_error": "In our tests on three crystals of molecules or rare-gas atoms the refractive index was 6 to 9% too high, partly because their relaxed cells are denser than the measured ones."}, "notes": ["Local fields, which are strong in a molecule or a molecular ion, would lower the index most along its bonds, and can halve the birefringence, though they hardly changed a carbonate's. If p, d or f levels of I form a band edge, spin–orbit coupling mixes them, which can brighten a weak or forbidden transition, though not one that parity forbids, and can shrink the spread between polarisations.", "The onsets rest on HSE06's gap, which is too narrow in such crystals, and leave out excitons, which lower a real edge and so take back much of that error, or reverse it. In our two tests, that gap lay 0.3 and 0.4 eV above the measured edge of absorption.", "Coordinates of k are in the reciprocal axes of the conventional cell.", "The remaining notes are on the crystal's structure and ground state.", "In a crystal of molecules, the gap in r²SCAN+rVV10 was typically 35 to 45% narrower than by G₀W₀ in our tests."], "structure": {"cell": {"a": 6.394, "b": 9.874, "c": 11.503, "alpha": 79.1, "beta": 89.07, "gamma": 90.51}, "sites": [["C", "2i", 0.0139, 0.1232, 0.3306], ["C", "2i", 0.0177, 0.6183, 0.8102], ["C", "2i", 0.036, 0.7822, 0.2086], ["C", "2i", 0.0518, 0.6493, 0.4079], ["C", "2i", 0.1392, 0.2988, 0.5641], ["C", "2i", 0.1375, 0.6862, 0.2935], ["C", "2i", 0.1519, 0.2999, 0.1743], ["C", "2i", 0.1549, 0.1672, 0.7606], ["C", "2i", 0.1676, 0.1701, 0.2454], ["C", "2i", 0.1594, 0.7974, 0.6529], ["C", "2i", 0.1733, 0.6653, 0.7246], ["C", "2i", 0.2468, 0.2079, 0.649], ["C", "2i", 0.3246, 0.8578, 0.5637], ["C", "2i", 0.3501, 0.574, 0.7085], ["C", "2i", 0.4136, 0.5973, 0.1731], ["H", "2i", 0.0242, 0.0203, 0.3836], ["H", "2i", 0.0267, 0.5157, 0.8641], ["H", "2i", 0.1039, 0.8156, 0.1214], ["H", "2i", 0.1376, 0.5804, 0.4745], ["H", "2i", 0.2066, 0.3298, 0.4759], ["H", "2i", 0.27, 0.3365, 0.1066], ["H", "2i", 0.2979, 0.1043, 0.2329], ["H", "2i", 0.3079, 0.9694, 0.5414], ["H", "2i", 0.3099, 0.8167, 0.4824], ["H", "2i", 0.3658, 0.5152, 0.8897], ["H", "2i", 0.3975, 0.1686, 0.6283], ["H", "2i", 0.3908, 0.5634, 0.3481], ["H", "2i", 0.4821, 0.8341, 0.596], ["O", "2i", 0.4305, 0.5708, 0.611], ["N", "2i", 0.3256, 0.6212, 0.2739], ["N", "2i", 0.4178, 0.4916, 0.8116], ["S", "2i", 0.3388, 0.6606, 0.035], ["I", "2i", 0.3043, 0.0203, 0.8867]], "relaxed_in": "r²SCAN+rVV10", "starting_structure": "a measured one from the Crystallography Open Database"}, "values": {"refractive_index_at_long_wavelengths": 1.89, "electronic_permittivity": 3.58, "refractive_index_at_589_nm": 1.97, "refractive_index_at_589_nm_by_polarisation": {"at 40° from b": 1.63, "at 32° from c": 2.08, "at 50° from a": 2.15}, "birefringence_at_long_wavelengths": 0.447, "birefringence_at_589_nm": 0.52, "abbe_number": 14, "onset_of_direct_absorption_at_1_per_μm_eV": 3.27, "onset_above_band_gap_eV": 0.21, "onset_of_direct_absorption_at_10_per_μm_eV": 3.8, "direct_absorption_at_589_nm_per_μm": 0, "efficiency_of_an_ideal_solar_cell_0.5_μm_thick_by_direct_absorption_percent": 2.3}, "ground_state": {"method": "r²SCAN+rVV10", "program": "dft", "energy_above_hull_meV_per_atom": 216, "magnetic_order": "none"}, "notes_on_the_results": {"notes": ["Every transition is moved up by 0.76 eV, which makes the least direct gap 3.19 eV, as in HSE06. The band gap in HSE06 is 3.06 eV, and without phonons nothing is absorbed between the two.", "The transition across r²SCAN+rVV10's least direct gap, at the zone-boundary point k = (0.5, 0, 0.5), is forbidden or nearly so: its Kane energy 2|p|²/m is under 0.01 eV. The first transition at that point whose mean Kane energy is 1 eV or more lies 1.33 eV higher.", "Some polarisation reaches 1 per μm at 3.24 eV, and at 4.10 eV all of them do, a spread of 0.85 eV. The first polarisation lies at 30° from c and the last at 43° from a, 80° apart.", "Up to 10 eV, the mean ε₂, smoothed by 0.1 eV, has peaks of 4.9 at 4.6 eV, 3.6 at 5.8 eV and 2.1 at 7.6 eV.", "Sunlight (AM1.5G) offers 1.6 mA/cm² above the band gap of 3.06 eV, of which a film 500 nm thick on a mirror, with no reflection at its front, absorbs 0.9 by direct transitions. With only the radiative loss of a perfect absorber with that gap, a film's efficiency would be 2.3%.", "The remaining notes are on the crystal's structure and ground state.", "Its volume ends 6% smaller than in the measured structure from which it began. The calculation leaves out thermal and zero-point expansion."]}, "run_times": {"this_property": ["HSE06 single point with band energies (66 atoms, 12 k-points, bands at 4 k-points): 24 s on 32 vCPUs (AMD EPYC).", "r²SCAN+rVV10 single point with independent-particle optics (66 atoms, 24 k-points, 12-point k-mesh for the optics, 279 bands, k·p interpolation between the k-points): 59 s on 16 vCPUs (AMD EPYC).", "r²SCAN+rVV10 single point with independent-particle optics (66 atoms, 24 k-points, 1 k-point for the optics, 87 empty bands): 20 s on 16 vCPUs (AMD EPYC).", "Together these used 34 vCPU-minutes."]}}